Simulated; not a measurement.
{"formula": "Sr2Mg5In3", "space_group": "Ibam", "property": "relaxed structure and formation energy", "method": {"name": "r²SCAN", "program": "dft", "known_error": "On alloys and other crystals with few anions or none in our tests, it missed measured formation enthalpies by 0.05 eV per atom and volumes by 1.5% on average. Its competing phases and elements may have used any of our builds. Put on one zero, their energies agreed within 0.13 meV per atom in nine of ten, but about one magnetic run in fifty ended in another state."}, "notes": ["A learned potential took the relaxation's first steps, and DFT finished it. No distortion of lower symmetry was looked for, except any that an order of spins or orbitals brings, so the crystal may be unstable against one.", "The hull is built from a list of measured and predicted phases of these elements, in the same method. Most of those were relaxed by a learned potential and then loosely by DFT, which in a few left the potential's cell as it was.", "The states at the Fermi level are averaged over about 0.1 eV.", "A label such as Mg1 counts that element's sites, in the structure's order.", "The formation energy is relative to fcc Sr (ferromagnetic in r²SCAN, unlike the real metal; the moments lower that metal by about 8 meV per Sr atom), hcp Mg and tetragonal In.", "Our list of phases has no other structure of this formula, so none was compared."], "structure": {"cell": {"a": 12.693, "b": 13.298, "c": 6.717}, "sites": [["Sr", "8j", 0.2472, 0.1252, 0], ["Mg", "4a", 0, 0, 0.25], ["Mg", "8g", 0, 0.2507, 0.25], ["Mg", "8j", 0.1415, 0.3831, 0], ["In", "4b", 0.5, 0, 0.25], ["In", "8j", 0.137, 0.8703, 0]], "relaxed_in": "r²SCAN", "before_relaxation": {"source": "a calculated one from the Alexandria database", "space_group": "Ibam", "cell": {"a": 12.967, "b": 13.26, "c": 6.664}, "sites": [["Sr", "8j", 0.247, 0.1247, 0], ["Mg", "4a", 0, 0, 0.25], ["Mg", "8g", 0, 0.25, 0.25], ["Mg", "8j", 0.142, 0.3794, 0], ["In", "4b", 0.5, 0, 0.25], ["In", "8j", 0.1392, 0.8714, 0]]}}, "values": {"formation_energy_eV_per_atom": -0.269, "energy_above_hull_meV_per_atom": 50, "cohesive_energy_eV_per_atom": 2.2, "band_gap_eV": 0.0, "states_at_fermi_level_per_eV_per_atom": 0.54, "unenhanced_sommerfeld_coefficient_mJ_per_K2_per_mol_of_atoms": 1.26, "density_g_per_cm3": 3.76, "volume_Å3_per_atom": 28.34, "magnetic_order": "none", "dimensions_of_bonding": 3, "is_polar": false, "nearest_neighbours_Å": {"Mg–In": 2.82, "Sr–Mg": 3.52}, "neighbours": {"Sr": "10 Mg at 3.52 to 3.98 Å and 6 In at 3.58 to 3.99 Å", "Mg1": "4 In at 2.97 Å, 4 Mg (2 at 3.33 and 2 at 3.36 Å) and 4 Sr at 3.93 Å [distorted cuboctahedron]", "Mg2": "3 In (2 at 2.90 and 1 at 3.32 Å), 5 Mg (2 at 3.02, 1 at 3.33 and 2 at 3.36 Å) and 4 Sr (2 at 3.93 and 2 at 3.98 Å) [distorted cuboctahedron]", "Mg3": "3 In (1 at 2.82 and 2 at 2.91 Å), 2 Mg at 3.02 Å and 4 Sr (1 at 3.52, 2 at 3.64 and 1 at 3.68 Å)", "In1": "6 Mg (4 at 2.91 and 2 at 3.32 Å), 2 In at 3.36 Å and 4 Sr at 3.99 Å [distorted cuboctahedron]", "In2": "5 Mg (1 at 2.82, 2 at 2.90 and 2 at 2.97 Å) and 4 Sr (1 at 3.58, 2 at 3.64 and 1 at 3.67 Å)"}, "lowest_mixture_of_other_formulas": [{"formula": "SrMg2In2", "space_group": "I4/mmm", "share_of_atoms": 0.5, "formation_energy_eV_per_atom": -0.382, "structure_is_from": "the Materials Project"}, {"formula": "SrMgIn", "space_group": "P4/nmm", "share_of_atoms": 0.3, "formation_energy_eV_per_atom": -0.428, "structure_is_by_analogy": true}, {"formula": "Mg", "share_of_atoms": 0.2}], "energy_above_that_mixture_meV_per_atom": 50}, "notes_on_the_results": {"notes": ["No moments survive from a start with parallel spins."]}, "run_times": {"relaxation_and_ground_state": ["The learned potential PET-MAD, first guess at the structure, which DFT may not use (20 atoms): 13 s on 4 vCPUs (Intel Xeon).", "r²SCAN single point (20 atoms, 24 k-points, spin-polarised): 72 s on 4 vCPUs (Intel Xeon).", "r²SCAN single point, 3 runs (20 atoms): from 8 s (81 k-points, light settings) to 22 s (160 k-points) on 16 vCPUs, summing to 40 s.", "r²SCAN relaxation, 2 runs (20 atoms): 21 s (81 k-points, 4 steps) and 22 s (160 k-points, 5 steps) on 16 vCPUs.", "r²SCAN single point with band energies (20 atoms, 81 k-points, bands at 76 k-points): 40 s on 16 vCPUs (Intel Xeon).", "Together these used 38 vCPU-minutes."]}}